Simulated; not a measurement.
{"formula": "Ba3Al5", "space_group": "P6_3/mmc", "property": "surface energy and work function", "of": {"face": "(1 0 -1 0)", "terminations": ["2 Ba, with 2 Al at 0.82 Å beneath it as cut", "2 Al, with Al at 0.82 Å beneath it as cut"]}, "method": {"name": "r²SCAN on a slab", "program": "dft", "known_error": "In our r²SCAN tests, work functions were 0.2 eV too low on average and up to 0.7 (37 faces of 16 crystals), and five elements' mean surface energies within 21% of measurement; compounds' are untested."}, "notes": ["The surface stress is rough: in our test on one face of a metal, it went from 0.8 to 1.9 N/m with the mesh and the thickness.", "The cut breaks 26.7 Ba–Al (3.49 to 4.06 Å), 6.7 Ba–Ba (3.96 Å) and 4.5 Al–Al (2.83 Å) bonds per nm², for the two new faces together.", "The slab's two sides differ, so its energy and stress are their means, and any pair of numbers is in the order of the terminations.", "The slab is bare and stoichiometric. A learned potential (PET-OMat) chose its cut and starting positions, from which r²SCAN relaxed it, with its middle held. A reconstruction may have been missed, and no other thickness was tried."], "values": {"mean_surface_energy_J_per_m2": 0.69, "work_function_eV": [2.24, 3.16], "mean_tensile_surface_stress_averaged_over_directions_N_per_m": 0.3, "outer_atoms_move_out_from_slab_middle_A": [{"Ba": -0.2}, {"Al": -0.29}]}, "structure": {"cell": {"a": 6.041, "c": 14.856}, "sites": [["Ba", "2a", 0, 0, 0], ["Ba", "4f", "1/3", "2/3", 0.126], ["Al", "4f", "1/3", "2/3", 0.616], ["Al", "6h", 0.8439, 0.6878, 0.25]], "relaxed_in": "r²SCAN", "starting_structure": "a calculated one from the Materials Project", "slab": {"atoms": 32, "thickness_A": 10.5, "surface_cell": {"a": 6.04, "b": 14.86, "gamma": 90.0}}}, "ground_state": {"method": "r²SCAN", "program": "dft", "energy_above_hull_meV_per_atom": 4, "magnetic_order": "none"}, "notes_on_the_results": {"notes": ["Another cut of this face gives 0.66 J/m²."]}, "run_times": {"this_property": ["The learned potential PET-OMat, first guess at the structure, which DFT may not use (16 atoms): 11 s on 4 vCPUs (AMD EPYC).", "The learned potential PET-OMat, screening and relaxations of candidate slabs, 3 runs (at most 112 atoms): from 80 s (1 face) to 4.4 min (14 faces) on 16 vCPUs, summing to 8.3 min.", "r²SCAN relaxation in a fixed cell (16 atoms, 36 k-points, cell with vacuum, 4 steps): 19 s on 4 vCPUs (AMD EPYC 9R45).", "r²SCAN relaxation in a fixed cell (32 atoms, 24 k-points, cell with vacuum, 5 steps): 21 s on 16 vCPUs (AMD EPYC).", "r²SCAN single point, 2 runs (16 atoms): 33 s (405 k-points) and 38 s (81 k-points, cell with vacuum) on 4 vCPUs (Intel Xeon).", "r²SCAN single point, 2 runs (32 atoms): 32 s (54 k-points, cell with vacuum) and 39 s (270 k-points) on 16 vCPUs (AMD EPYC).", "r²SCAN relaxation in a fixed cell, 5 runs (cell with vacuum): from 29 s (32 atoms, 18 k-points, 5 steps) to 2.5 min (96 atoms, 12 k-points, 5 steps) on 16 vCPUs (AMD EPYC), summing to 7.0 min.", "r²SCAN single point, 8 runs: from 21 s (16 atoms, 468 k-points) to 1.8 min (96 atoms, 18 k-points, cell with vacuum) on 16 vCPUs (AMD EPYC), summing to 7.5 min.", "Together these used 6.6 vCPU-hours.", "These runs were for 7 cuts of its faces together."]}}